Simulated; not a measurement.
{"property": "the formation energy and dipole of a step, from a vicinal face", "crystal": "TiN, in the rock salt structure", "terrace": "(100)", "step": "the step along [010]", "vicinal_face": "(301)", "PBEsol_sizes_ang": {"terraces' width": 6.32, "step's period": 4.21, "step's height": 2.11}, "series": ["The step along [010] on TiN(100), by the terraces' width", "The step along [010] between (100) terraces, on the (301) faces of rock salt crystals, by the crystal"], "method": "Plane-wave PAW DFT in VASP 6.6.1, in r²SCAN+rVV10, PBEsol, RPBE and LDA, with the datasets N and Ti_pv (made for PBE), a cutoff of 500 eV and 0.3 eV of first-order Methfessel–Paxton smearing, from which the energies are extrapolated to none. In rVV10, b is 11.95. PBEsol relaxed the atoms, keeping their symmetry, until no force passed 0.006 eV/Å, with rough real-space projectors and 32 k-points in the whole zone. Each method's energy is a single point on that structure, stretched to the method's own bulk lattice, on 144 k-points in PBEsol and as dense a mesh in the others. Each slab's energy includes a small correction for the truncation of its Ewald sum. The runs have no spin. There is no spin–orbit, zero-point or thermal term. No reconstruction was tried, though some real faces and edges have one.", "definitions": "A vicinal face is a regular staircase of terraces and steps, each one layer high. The step's energy is the face's energy less that of its terraces, for each period or length of step, so it includes the steps' interaction at this spacing. The terraces' part is read from a straight line through the energies of relaxed flat slabs of 4 to 12 layers, whose single points have 1444 k-points, at as many Ti atoms for the area projected on the terrace. That fit, and the mean that gives the terrace's work function, weight the thicker slabs more. No edge with partly filled rows or swapped atoms was tried. The dipole is the fall in the work function from the flat terrace's, times the face's area for each period of step and the vacuum's permittivity, and is positive with its positive end outward. Each slab was cut from the bulk crystal with a centre of inversion, so that its two faces are alike, and no atom is held. Lengths are in Å, and atoms are listed from the outermost in. Neighbours are those within 2.53 Å as cut. An atom's move and the mean change in its distances to them are from the slab as cut. Its d centre is the mean energy of its filled d states, relative to the Fermi level.", "known_errors": "This method missed our check against 13 measured step energies, some of which are free energies at high temperature. r²SCAN+rVV10's median error was 17% (PBEsol 11%, LDA 14%, RPBE 41%), within our mark of 20%, but only 61% of clearly different pairs came in the right order, where we asked for 80%. Its eight values on Cu, Ag, Pt and Pb were all within 20%, and two on TiN(100) within 31%. On Nb(110) it was five times the measured value, whose surface probably held oxygen. Its dipoles were 28% under the measured one on Cu(111), and 76% under on Pt(111). In PBEsol tests, steps' energies on Cu(111), Cu(100), Ru(0001), Mo(110) and Ir(111) stayed within ±1.5% in slabs 16 to 24 Å thick. Al's were up to 17% higher at 18 Å than at 24 Å with a denser k-mesh and wider smearing, and their dipoles were up to 3.5 times as large, or of the other sign. From 24 to 36 Å, four of Al's then stayed within ±3%, though their dipoles still moved by 10 to 28%. One on Ir(110) varied by ±9% from 18 to 30 Å, one on Pb(100) by ±10% from 18 to 24 Å, and one on Pb(111) by ±13% from 18 to 36 Å. On wide terraces of Cu and Ag, a k-mesh 1.7 times as dense each way moved them by 1 to 3%. Relaxing in each method moved those on Cu, Ru, Mo and TiN(100) by at most 0.5%. None of 13 steps found a lower structure when shaken in a cell twice as long.", "step_energy_meV_per_period": {"r²SCAN+rVV10": 1111, "PBEsol": 1077, "RPBE": 872, "LDA": 1147}, "step_energy_meV_per_ang": {"r²SCAN+rVV10": 262.3, "PBEsol": 255.7, "RPBE": 203.7, "LDA": 274.3}, "agreement": "The methods agree on its sign, and their range is 26% of their mean.", "changes_in_PBEsol's_energy_per_period_in_numerical_checks": {"a slab about 13 Å thick in place of 18": "-29 meV (3%)", "a k-mesh about 1.25 times as coarse each way": "-1 meV (0%)", "the two flat slabs of the nearest thicknesses in place of the line through all": "+16 meV (1%)"}, "trial_with_spin": "In r²SCAN+rVV10, on the relaxation's k-mesh and begun with 1 μB on each transition-metal atom, the thinner slab kept no moment over 0.05 μB.", "vicinal_face's_surface_energy_J_per_m2": {"r²SCAN+rVV10": 2.34, "PBEsol": 2.05, "RPBE": 1.473, "LDA": 2.283}, "vicinal_face's_work_function_eV": {"r²SCAN+rVV10": 2.93, "PBEsol": 3.0, "RPBE": 2.8, "LDA": 3.3}, "step_dipole_debye_per_period": {"r²SCAN+rVV10": -0.023, "PBEsol": -0.008, "RPBE": -0.012, "LDA": -0.01}, "change_in_PBEsol's_dipole_on_the_thinner_slab": "+0.024 debye", "in_PBEsol": {"missing_neighbours_per_period_beyond_the_terraces'": 2.0, "fall_in_the_step's_energy_by_relaxation_meV_per_period": 440, "slab": {"face": "(301)", "atoms": {"Ti": 26, "N": 26}, "thickness_in_the_terrace's_layers": 8.7, "cell_ang": [[4.211, 0.0, 0.0], [0.0, 6.658, 0.0], [0.0, 0.0, 28.6]], "upper_face's_atoms_that_lack_neighbours": ["N at 1.05 4.86 22.66; 4 neighbours; moved by +0.00 -0.13 +0.03; bonds -0.5%", "Ti at 3.16 4.81 22.48; 4 neighbours; moved by +0.00 -0.19 -0.14; bonds -3.7%; d centre -3.30 eV", "N at 3.16 2.97 21.99; 5 neighbours; moved by +0.00 -0.03 +0.03; bonds -1.7%", "Ti at 1.05 3.01 21.80; 5 neighbours; moved by +0.00 +0.01 -0.16; bonds -2.5%; d centre -3.64 eV", "N at 1.05 1.03 21.32; 5 neighbours; moved by +0.00 +0.03 +0.03; bonds -0.9%", "Ti at 3.16 1.11 21.17; 5 neighbours; moved by +0.00 +0.11 -0.12; bonds -1.5%; d centre -3.52 eV"]}}, "terrace's_surface_energy_J_per_m2": {"r²SCAN+rVV10": 1.805, "PBEsol": 1.512, "RPBE": 1.045, "LDA": 1.706}, "terrace's_work_function_eV": {"r²SCAN+rVV10": 2.9, "PBEsol": 2.99, "RPBE": 2.78, "LDA": 3.29}, "bulk_lattices_ang": {"r²SCAN+rVV10": {"a": 4.235}, "PBEsol": {"a": 4.211}, "RPBE": {"a": 4.28}, "LDA": {"a": 4.181}}, "doubts": ["Some of these results are doubtful; see the notes after them."], "notes_on_the_results": {"doubts": ["The thinner slab moves PBEsol's dipole of -0.008 debye by 0.024, so the dipoles are only rough."]}, "run_times": ["r²SCAN+rVV10 fit of a bulk lattice, in VASP (2 atoms): 189 s on 16 vCPUs (AMD EPYC).", "PBEsol fit of a bulk lattice, in VASP (2 atoms): 48 s on 16 vCPUs (AMD EPYC).", "RPBE fit of a bulk lattice, in VASP (2 atoms): 60 s on 16 vCPUs (AMD EPYC).", "LDA fit of a bulk lattice, in VASP (2 atoms): 68 s on 16 vCPUs (AMD EPYC).", "PBEsol relaxation of a slab, in VASP, 2 runs (38 to 52 atoms): 678 to 1,306 s each on 32 vCPUs (AMD EPYC, Intel Xeon).", "r²SCAN+rVV10 single point of a slab, in VASP, 2 runs (38 to 52 atoms): 343 to 4,002 s each on 32 vCPUs (AMD EPYC).", "PBEsol relaxation of a slab, in VASP, 9 runs (8 to 24 atoms): 217 to 1,966 s each on 16 vCPUs (AMD EPYC).", "r²SCAN+rVV10 single point of a slab, in VASP, 9 runs (8 to 24 atoms): 535 to 3,636 s each on 16 vCPUs (AMD EPYC).", "PBEsol single point of a slab, in VASP, 3 runs (38 to 52 atoms): 950 to 2,137 s each on 32 vCPUs (AMD EPYC).", "PBEsol single point of a slab, in VASP, 9 runs (8 to 24 atoms): 178 to 1,937 s each on 16 vCPUs (AMD EPYC).", "RPBE single point of a slab, in VASP (52 atoms): 1,852 s on 32 vCPUs (AMD EPYC).", "RPBE single point of a slab, in VASP, 9 runs (8 to 24 atoms): 150 to 1,679 s each on 16 vCPUs (AMD EPYC, Intel Xeon).", "LDA single point of a slab, in VASP (52 atoms): 1,611 s on 32 vCPUs (Intel Xeon).", "LDA single point of a slab, in VASP, 9 runs (8 to 24 atoms): 160 to 1,466 s each on 16 vCPUs (AMD EPYC, Intel Xeon)."]}